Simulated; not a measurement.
{"property": "core-level binding energies and their shifts (XPS)", "surface": "bare β-Si₃N₄(0001)", "species": "RuCp2 (bis(cyclopentadienyl)ruthenium), adsorbed whole. Its Ru is bonded to 1 N and 1 Si of the surface; 1 of its C is bonded to 1 N of the surface; 1 of its C is bonded to 1 Si of the surface. Within the adsorbate 3 Ru–C bonds opened.", "structure_from": "r²SCAN+rVV10 in our DFT code relaxed it, after a search with a learned potential. It's the lowest structure found in which the adsorbate stays whole, and its reactions, which may lead lower, weren't searched for. In that functional it lies at -3.33 eV from the clean slab and the free adsorbate.", "series": ["Core levels after adsorption of compounds of Ru on bare β-Si₃N₄(0001), changing the ligands", "Core levels after adsorption of the compounds MCp2 on bare β-Si₃N₄(0001), changing the central atom M", "Core levels after adsorption of RuCp2 on β-Si₃N₄(0001), changing how the surface is ended"], "slab": "The slab was cut from the bulk crystal, with five atomic planes. Its lowest layers are held at the bulk's places, and their cut bonds are capped with H. Its top was annealed with the learned potential PET-MAD-S 1.6, and r²SCAN+rVV10 then chose among several forms. Here its cell has 45 Si, 60 N, 28 H, Ru and 10 C in all, on 1.50 nm², which makes 0.67 of the added species per nm². This is the cleaved face, whose threefold Si and twofold N atoms have states in the gap. The crystal's own narrow channels run straight through the slab, to its held back. The clean face is metastable, as a rearranged form of a slab of 123 atoms lies about 1.5 eV lower in r²SCAN+rVV10.", "definition": "A binding energy is the energy that takes one electron out of that atom's core shell, with the other electrons relaxed and the nuclei held, as in the main line of an X-ray photoelectron spectrum (XPS). It counts from the clean face's vacuum level, with the substrate's own lines held where they are on the clean face, as spectra are aligned in practice. A measured spectrum counts from the sample's Fermi level, and so lies several eV lower, so it's the distances between the lines here, the substrate's included, that compare with one. A shift is this line less the other, so that a positive one is a higher binding energy. Its initial-state part is the change in the depth of the shell's Kohn–Sham level without a hole, and its final-state part is the rest, which is negative where the hole is better screened. Satellites, multiplets and vibrations are left out.", "method": "Plane-wave PAW DFT in VASP 6.6.1, in r²SCAN, HSE06 and PBEsol, all on that one structure, with a cutoff of 450 eV, real-space projectors, Gaussian smearing of 0.05 eV, the Γ point, and the Coulomb kernel cut off across the vacuum. The PAW files are Si_GW, N_GW, H, Ru and C. Each energy is the difference of two self-consistent total energies, with and without the hole (ΔSCF). The hole is spherical and has no spin, and the rest of the core is frozen. The runs have no spin. The electron leaves the slab. Our own classical correction turns the thin slab, with a hole in every cell, into a thick solid with one hole. It treats the hole as a charge in a layered dielectric (after Komsa and Pasquarello, Phys. Rev. Lett. 110, 095505, 2013), whose permittivity is the slab's own answer to a field in r²SCAN. With a hole the bands' fillings are held, with few or no empty bands, so VASP's warnings of too few bands and of their order are expected. The energy is minimised until a step gains under 3 meV, or for at most 16 steps (twice, if those still gain over 30), in PBEsol from the ground state's orbitals, and then in each other functional from the last one's. That aims at the state which grows out of the ground state, though where the hole pulls an empty level down, electrons can drift into it. Charges are Bader's, from critic2, and count the hole's own. They're only a rough guide to a shift, since a hole makes its atom's basin swell, and the border between two atoms of one element moves easily. So a species' gain of Bader electrons overstates what the hole draws from the slab, most of all where its atom is bonded to the surface. A bond here is a distance within about 0.4 Å of the sum of two covalent radii.", "scale": "The calculation gives only differences, so each functional is made to match one measured line of each element, which no shift depends on: Ru 3d5/2 at 280 eV from the Fermi level in ruthenium (as given by the X-Ray Data Booklet), with HSE06 made to match r²SCAN on RuCp2 gas instead; C 1s at 290.84 eV in CH4 gas (as given by Wang and Chong, 2025); Si 2p3/2 at 107.1 eV in SiH4 gas (our estimate from the 107.3 eV that Ozaki et al., 2016 give for Si 2p, which we take for the doublet's centre); N 1s at 405.52 eV in NH3 gas (as given by Jana and Herbert, 2023). ", "known_errors": "Our lab check was on OH, water and small molecules on oxides, half of them on TiO₂. r²SCAN missed 14 measured shifts between two lines of one element in one sample by 0.30 eV on average, or 11% of their mean size (HSE06 by 0.31 eV and PBEsol by 0.29 eV), and by 1.1 at most, and had the right sign in 14 of the 14 of 0.2 eV or more. It missed 4 distances between lines of unlike elements by 0.34 eV on average, or 0.16% (HSE06 by 0.26 eV and PBEsol by 0.53 eV), and by 0.5 at most. That met our own marks. It had no case like this one, with such a species on this sort of substrate, so these values' errors may be larger. A transition metal's own line in a compound is less sure: r²SCAN missed 6 measured shifts of Ti, Cr, Fe and Co between gases by 0.45 eV on average, or 18% (HSE06 by 0.30 eV). The scale of Ru is set in a metallic crystal, and carries over to other materials less well. On such scales r²SCAN's binding energies of gases were off from measurements by -0.1 to +0.1 eV for Sn, -1.2 to -0.3 eV for Ti, -1.1 to -0.3 eV for Cr, +0.3 to +0.4 eV for Fe and +0.2 to +0.9 eV for Co (at most 0.3%), and no other element was tested. A distance between such a line and another element's has that error too, and shifts between like compounds should be surer. On the molecules by which we chose the PAW files, r²SCAN's shifts differed on average from those of all-electron PySCF, whose whole core relaxes, by 0.34 eV for Ru (5%; 3 molecules; 0.07 eV in the final-state part alone), 0.05 eV for C (1%; 10 molecules; 0.03 eV in the final-state part alone), 0.18 eV for Si (7%; 6 molecules; 0.11 eV in the final-state part alone) and 0.04 eV for N (1%; 8 molecules; 0.02 eV in the final-state part alone). In tests on a few insulators and semiconductors, a line moved by 0.03 eV on average and 0.16 at most with the holes twice as far apart, at the same coverage (21 holes, in PBEsol); by 0.03 eV on average and 0.10 at most with a thicker slab (9 holes, in PBEsol); by 0.01 eV on average and 0.08 at most with a finer k-mesh (15 holes, in PBEsol); by 0.03 eV on average and 0.13 at most with a cutoff of 600 eV and exact projectors (9 holes, in r²SCAN). Between our thin slabs of one compound, the distance of the substrate's own lines from each other varies by up to about 0.4 eV (0.7 in SrTiO₃). No shift of a surface species from a free molecule was checked against measurements, and such a one also has the error of the face's vacuum level. The lines are for this coverage, and include the field of the species in the other cells. In three PBEsol tests outside metals, a quarter of the coverage moved a line by 0.14 to 0.37 eV, or 14 to 27% of the species' change to the vacuum level. A line also depends on its structure: bonds 0.02 Å shorter moved one molecule's Hf 4f by 0.22 eV.", "doubts_on_the_structure": ["It counts as whole, but has 3 Ru–C bonds stretched by over 18%, and so has gone part of the way to a reaction."], "substrate": {"about": "Its own lines are of a hole on one atom near the clean slab's middle, which is only 3 Å under its outermost atoms, moved by their initial-state shifts to the mean of that element's atoms there.", "binding_energy_eV": {"Si 2p3/2": {"r²SCAN": 106.81, "HSE06": 106.81, "PBEsol": 106.73}, "N 1s": {"r²SCAN": 402.64, "HSE06": 402.66, "PBEsol": 402.81}}, "standard_deviation_of_those_atoms'_levels_in_r²SCAN_eV": {"Si": 0.15, "N": 0.25}, "electronic_permittivity_in_the_slab's_middle_in_r²SCAN": 4.3, "change_of_the_vacuum_level_from_the_clean_face's_in_r²SCAN_eV": -1.39}, "lines": [{"line": "Ru 3d5/2", "atom": "Ru1", "which_is": "Ru in RuCp2, bonded to 7 C, and to N and Si of the surface", "atoms_like_it_with_itself": 1, "bond_lengths_ang": {"C": "2.14 to 2.45", "surface N": [2.18], "surface Si": [2.36]}, "height_over_the_clean_face's_outermost_heavy_atom_ang": 1.5, "doubt": "Its energy was slow to settle, probably as electrons drifted into a level that the hole pulls down. So every functional's value may include some or all of that transfer, and a measured line may be split, or lie higher. ", "binding_energy_eV": {"r²SCAN": 286.61, "HSE06": 286.71, "PBEsol": 286.44}, "shifts": [{"from": "free RuCp2's Ru bonded to 10 C", "eV": {"r²SCAN": 0.85, "HSE06": 0.95, "PBEsol": 0.73}, "initial-state_part_in_r²SCAN_eV": 2.45, "final-state_part_in_r²SCAN_eV": -1.6}], "in_r²SCAN": {"bader_charge_without_and_with_the_hole_e": [0.42, 0.11], "species'_gain_of_bader_electrons_with_the_hole": 0.56, "correction_for_the_hole's_images_already_included_eV": 2.11}}, {"line": "C 1s", "atom": "C2", "which_is": "C in RuCp2, bonded to H and 2 C, and to N of the surface", "atoms_like_it_with_itself": 1, "bond_lengths_ang": {"H": [1.1], "C": [1.56, 1.56], "surface N": [1.47]}, "height_over_the_clean_face's_outermost_heavy_atom_ang": 1.1, "binding_energy_eV": {"r²SCAN": 291.35, "HSE06": 291.44, "PBEsol": 291.41}, "shifts": [{"from": "free RuCp2's C bonded to H, 2 C and Ru", "eV": {"r²SCAN": 1.26, "HSE06": 1.27, "PBEsol": 1.2}, "initial-state_part_in_r²SCAN_eV": 2.26, "final-state_part_in_r²SCAN_eV": -1.0}], "in_r²SCAN": {"bader_charge_without_and_with_the_hole_e": [0.4, -0.65], "species'_gain_of_bader_electrons_with_the_hole": 0.69, "correction_for_the_hole's_images_already_included_eV": 2.08}}, {"line": "C 1s", "atom": "C3", "which_is": "C in RuCp2, bonded to H and 2 C, and to Si of the surface", "atoms_like_it_with_itself": 1, "bond_lengths_ang": {"H": [1.1], "C": [1.47, 1.56], "surface Si": [1.89]}, "height_over_the_clean_face's_outermost_heavy_atom_ang": 1.2, "binding_energy_eV": {"r²SCAN": 289.58, "HSE06": 289.66, "PBEsol": 289.73}, "shifts": [{"from": "free RuCp2's C bonded to H, 2 C and Ru", "eV": {"r²SCAN": -0.51, "HSE06": -0.51, "PBEsol": -0.49}, "initial-state_part_in_r²SCAN_eV": 0.65, "final-state_part_in_r²SCAN_eV": -1.16}], "in_r²SCAN": {"bader_charge_without_and_with_the_hole_e": [-0.64, -1.34], "species'_gain_of_bader_electrons_with_the_hole": 0.36, "correction_for_the_hole's_images_already_included_eV": 2.07}}, {"line": "C 1s", "atom": "C4", "which_is": "C in RuCp2, bonded to H, 2 C and Ru", "atoms_like_it_with_itself": 7, "bond_lengths_ang": {"H": [1.08], "C": [1.43, 1.43], "Ru": [2.14]}, "height_over_the_clean_face's_outermost_heavy_atom_ang": 2.5, "binding_energy_eV": {"r²SCAN": 290.84, "HSE06": 290.98, "PBEsol": 290.88}, "shifts": [{"from": "free RuCp2's C bonded to H, 2 C and Ru", "eV": {"r²SCAN": 0.75, "HSE06": 0.81, "PBEsol": 0.66}, "initial-state_part_in_r²SCAN_eV": 1.92, "final-state_part_in_r²SCAN_eV": -1.17}], "in_r²SCAN": {"bader_charge_without_and_with_the_hole_e": [-0.12, -1.19], "species'_gain_of_bader_electrons_with_the_hole": 0.34, "range_of_the_like_atoms'_initial-state_shifts_from_this_one_eV": [-0.43, 0.3], "correction_for_the_hole's_images_already_included_eV": 2.18}}, {"line": "C 1s", "atom": "C5", "which_is": "C in RuCp2, bonded to H and 2 C", "atoms_like_it_with_itself": 1, "bond_lengths_ang": {"H": [1.08], "C": [1.36, 1.47]}, "height_over_the_clean_face's_outermost_heavy_atom_ang": 2.3, "doubt": "Its energy was slow to settle, probably as electrons drifted into a level that the hole pulls down. So every functional's value may include some or all of that transfer, and a measured line may be split, or lie higher. ", "binding_energy_eV": {"r²SCAN": 289.93, "HSE06": 290.16, "PBEsol": 289.98}, "shifts": [{"from": "free RuCp2's C bonded to H, 2 C and Ru", "eV": {"r²SCAN": -0.16, "HSE06": -0.01, "PBEsol": -0.24}, "initial-state_part_in_r²SCAN_eV": 1.85, "final-state_part_in_r²SCAN_eV": -2.01}], "in_r²SCAN": {"bader_charge_without_and_with_the_hole_e": [-0.15, -1.2], "species'_gain_of_bader_electrons_with_the_hole": 0.43, "correction_for_the_hole's_images_already_included_eV": 2.12}}, {"line": "Si 2p3/2", "atom": "Si6", "which_is": "surface Si bonded to 3 N, and to C of the species", "atoms_like_it_with_itself": 1, "bond_lengths_ang": {"N": [1.64, 1.76, 1.85], "species C": [1.89]}, "height_over_the_clean_face's_outermost_heavy_atom_ang": -0.2, "binding_energy_eV": {"r²SCAN": 106.04, "HSE06": 106.07, "PBEsol": 106.02}, "shifts": [{"from": "the substrate's own line", "eV": {"r²SCAN": -0.77, "HSE06": -0.74, "PBEsol": -0.71}, "initial-state_part_in_r²SCAN_eV": -0.62, "final-state_part_in_r²SCAN_eV": -0.15}], "in_r²SCAN": {"bader_charge_without_and_with_the_hole_e": [2.98, 2.64], "correction_for_the_hole's_images_already_included_eV": 1.95}}, {"line": "N 1s", "atom": "N7", "which_is": "surface N bonded to 2 Si, and to Ru of the species", "atoms_like_it_with_itself": 1, "bond_lengths_ang": {"Si": [1.64, 1.75], "species Ru": [2.18]}, "height_over_the_clean_face's_outermost_heavy_atom_ang": -0.2, "binding_energy_eV": {"r²SCAN": 402.7, "HSE06": 402.78, "PBEsol": 402.91}, "shifts": [{"from": "the substrate's own line", "eV": {"r²SCAN": 0.06, "HSE06": 0.12, "PBEsol": 0.09}, "initial-state_part_in_r²SCAN_eV": 0.59, "final-state_part_in_r²SCAN_eV": -0.53}], "in_r²SCAN": {"bader_charge_without_and_with_the_hole_e": [-2.05, -1.62], "correction_for_the_hole's_images_already_included_eV": 1.96}}, {"line": "Si 2p3/2", "atom": "Si8", "which_is": "surface Si bonded to 3 N, and to Ru of the species", "atoms_like_it_with_itself": 1, "bond_lengths_ang": {"N": [1.72, 1.75, 1.84], "species Ru": [2.36]}, "height_over_the_clean_face's_outermost_heavy_atom_ang": -0.2, "binding_energy_eV": {"r²SCAN": 106.37, "HSE06": 106.45, "PBEsol": 106.36}, "shifts": [{"from": "the substrate's own line", "eV": {"r²SCAN": -0.44, "HSE06": -0.36, "PBEsol": -0.36}, "initial-state_part_in_r²SCAN_eV": -0.03, "final-state_part_in_r²SCAN_eV": -0.41}], "in_r²SCAN": {"bader_charge_without_and_with_the_hole_e": [2.51, 2.12], "correction_for_the_hole's_images_already_included_eV": 2.01}}, {"line": "N 1s", "atom": "N9", "which_is": "surface N bonded to 2 Si, and to C of the species", "atoms_like_it_with_itself": 1, "bond_lengths_ang": {"Si": [1.72, 1.73], "species C": [1.47]}, "height_over_the_clean_face's_outermost_heavy_atom_ang": -0.3, "binding_energy_eV": {"r²SCAN": 402.89, "HSE06": 402.95, "PBEsol": 403.08}, "shifts": [{"from": "the substrate's own line", "eV": {"r²SCAN": 0.26, "HSE06": 0.29, "PBEsol": 0.27}, "initial-state_part_in_r²SCAN_eV": 0.2, "final-state_part_in_r²SCAN_eV": 0.06}], "in_r²SCAN": {"bader_charge_without_and_with_the_hole_e": [-1.91, -1.53], "correction_for_the_hole's_images_already_included_eV": 1.98}}], "agreement_of_the_functionals": {"shifts_whose_sign_they_agree_on": 7, "shifts_whose_sign_they_disagree_on": 0, "other_shifts_within_0.1_eV_of_zero_in_one_or_more": 2, "their_mean_span": "0.10 eV, or 18% of the shifts' mean size"}, "clean_face's_top_atoms'_binding_energies_in_r²SCAN_eV": ["N bonded to 3 Si, 0.0 Å deep: 404.16", "Si bonded to 3 N, 0.5 Å deep: 107.24", "N bonded to 2 Si, 0.2 Å deep: 401.74", "Si bonded to 4 N, 1.6 Å deep: 106.64", "N bonded to 3 Si, 1.7 Å deep: 402.12", "N bonded to 3 Si, 1.7 Å deep: 402.98"], "structure": {"about": "In Å, with z along the outward normal. The atoms with lines are numbered, and the rest of the species and the slab's nearest atoms follow.", "cell_ang": [[13.158, 0.0, 0.0], [-6.579, 11.395, 0.0], [0.0, 0.0, 22.0]], "atoms": ["Ru1 0.00 0.00 0.00", "C2 2.89 1.41 -0.48", "C3 2.52 2.92 -0.31", "C4 0.03 -1.92 0.93", "C5 1.48 2.92 0.73", "Si6 1.93 3.96 -1.77", "N7 -1.19 0.57 -1.74", "Si8 1.58 -0.48 -1.69", "N9 2.65 0.86 -1.82", "C -1.97 -0.76 0.91", "C -1.23 -0.30 2.00", "C 0.03 -0.98 1.99", "C -1.20 -1.77 0.22", "H -2.95 -0.41 0.61", "H -1.53 0.49 2.67", "H 0.82 -0.83 2.71", "H 0.79 -2.65 0.71", "H -1.53 -2.34 -0.63", "C 2.01 0.65 0.57", "C 1.26 1.68 1.27", "H 2.52 -0.11 1.15", "H 0.71 1.54 2.19", "H 0.99 3.83 1.07", "H 3.40 3.46 0.07", "H 3.94 1.28 -0.20", "Si -2.08 1.92 -1.98", "N 0.30 4.15 -1.78", "Si 3.24 1.68 -3.22", "Si -0.89 -0.37 -3.19", "N 0.81 -0.61 -3.25", "N 2.58 3.27 -3.25", "N 2.71 -1.93 -1.52", "N 2.73 5.61 -1.54", "N 0.32 -3.43 -1.76", "N -1.62 -1.93 -3.14", "N -3.85 -2.94 -1.76", "N 5.24 4.27 -1.74", "N 4.96 1.85 -3.16", "N -1.70 2.91 -3.28", "N 2.74 0.85 -4.68", "Si -0.61 -3.36 -3.16", "Si -0.58 4.29 -3.16", "N -3.76 1.85 -1.53", "Si 2.05 4.06 -4.69", "Si 1.90 -3.37 -2.01", "N -1.38 0.48 -4.67", "Si 4.38 5.61 -2.01", "Si 1.74 -0.55 -4.69", "Si -3.35 -2.15 -3.15"]}, "run_times": ["the ground state of a slab in VASP, in PBEsol and then r²SCAN and then HSE06, with its answer to a field (144 atoms): 1,806 s on 16 vCPUs (AMD EPYC).", "a core hole of a slab in VASP, in PBEsol and then r²SCAN and then HSE06, 9 runs (144 atoms): 665 to 1,136 s each on 16 vCPUs (AMD EPYC, Intel Xeon)."]}